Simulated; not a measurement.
{"formula": "C13H11BrO5", "space_group": "P-1", "property": "orbital make-up of the electronic states", "method": {"name": "r²SCAN+rVV10, with Löwdin's projections of the states", "program": "our DFT code", "known_error": "In our tests on 61 crystals, our DFT code and VASP agreed within 0.05 eV on a centre and 1 point on a share nine times in ten, but another choice of orbitals often changes a share by 10 to 60% of itself, and typically moves a centre by 0.1 eV, or by 0.3 for an early metal's d and 0.7 for a metal's p."}, "notes": ["Our DFT code projects the states on free atoms' orbitals, made orthogonal by Löwdin's method, and our own script averages over energy, so counts and shares are approximate.", "A shell's centre is the mean energy of the middle 80% of its filled states, over all its element's atoms, and its marks are the means around their 10% and 90% points. Its count includes its share of the bonds, so a formally empty shell has one too.", "What a shell has below the lowest energy that is counted, as in the 2s bands of N, O and F, is left out, so its count can be short.", "Energies are from the valence-band top, and states are counted down to −12 eV. A shell may have gaps between its marks, so its centre is a mean and needn't be a level. Weight in a distant band can pull a mark far out, and the centre too.", "The shares of the highest filled and the lowest empty state are means over any states that are degenerate with them. Those within 0.3 eV can differ, since a flatter band nearby can outweigh that state.", "The rest of the states lies in shells that aren't named, such as most elements' outer s, or in no orbital, as between the atoms.", "These states are calculated without spin–orbit coupling, which would split Br 4p.", "The remaining notes are on the crystal's structure and ground state.", "In a crystal of molecules, the gap in r²SCAN+rVV10 was typically 35 to 45% narrower than by G₀W₀ in our tests."], "structure": {"cell": {"a": 6.118, "b": 9.488, "c": 10.783, "alpha": 102.82, "beta": 101.62, "gamma": 92.85}, "sites": [["C", "2i", -0.007, 0.0155, 0.3357], ["C", "2i", 0.0172, 0.5085, 0.2289], ["C", "2i", 0.0319, 0.7661, 0.3096], ["C", "2i", 0.0733, 0.372, 0.7081], ["C", "2i", 0.1429, 0.9914, 0.8015], ["C", "2i", 0.2141, 0.5286, 0.186], ["C", "2i", 0.2115, 0.8737, 0.972], ["C", "2i", 0.2384, 0.7857, 0.2745], ["C", "2i", 0.2411, 0.0446, 0.3476], ["C", "2i", 0.3286, 0.6646, 0.2106], ["C", "2i", 0.3361, 0.6429, 0.5699], ["C", "2i", 0.3415, 0.1956, 0.3932], ["C", "2i", 0.3547, 0.9296, 0.3135], ["H", "2i", 0.0657, 0.8991, 0.5968], ["H", "2i", 0.0644, 0.5997, 0.7863], ["H", "2i", 0.136, 0.7799, 0.9956], ["H", "2i", 0.2243, 0.3845, 0.6722], ["H", "2i", 0.1623, 0.6499, 0.5778], ["H", "2i", 0.1978, 0.9735, 0.042], ["H", "2i", 0.3459, 0.5952, 0.4698], ["H", "2i", 0.3874, 0.8646, 0.9703], ["H", "2i", 0.421, 0.5784, 0.6333], ["H", "2i", 0.484, 0.6802, 0.1795], ["H", "2i", 0.4671, 0.0588, 0.6822], ["O", "2i", 0.0611, 0.1173, 0.6304], ["O", "2i", 0.0861, 0.8766, 0.8439], ["O", "2i", 0.2387, 0.2976, 0.4301], ["O", "2i", 0.2851, 0.0887, 0.8622], ["O", "2i", 0.4406, 0.7902, 0.6109], ["Br", "2i", 0.3247, 0.3652, 0.0899]], "relaxed_in": "r²SCAN+rVV10", "starting_structure": "a measured one from the Crystallography Open Database"}, "values": {"filled_shells": {"C 2p": {"electrons_per_atom": 2.6, "centre_eV": -5.34, "lower_mark_eV": -9.3, "upper_mark_eV": -1.5}, "H 1s": {"electrons_per_atom": 0.7, "centre_eV": -5.61, "lower_mark_eV": -9.5, "upper_mark_eV": -2.9}, "O 2p": {"electrons_per_atom": 4.3, "centre_eV": -4.31, "lower_mark_eV": -8.1, "upper_mark_eV": -1.5}, "Br 4p": {"electrons_per_atom": 5.0, "centre_eV": -2.31, "lower_mark_eV": -5.4, "upper_mark_eV": -0.9}}, "shares_within_0.3_eV_of_the_valence_band_top_percent": {"C 2p": 63, "O 2p": 20, "Br 4p": 14, "H 1s": 1, "the rest": 2}, "shares_within_0.3_eV_of_the_conduction_band_bottom_percent": {"C 2p": 81, "O 2p": 15, "H 1s": 1, "the rest": 4}, "shares_of_the_highest_filled_state_percent": {"C 2p": 65, "O 2p": 19, "Br 4p": 12, "H 1s": 1, "the rest": 2}, "shares_of_the_lowest_empty_state_percent": {"C 2p": 80, "O 2p": 15, "H 1s": 1, "the rest": 4}}, "ground_state": {"method": "r²SCAN+rVV10", "program": "our DFT code", "energy_above_hull_meV_per_atom": 271, "magnetic_order": "none"}, "notes_on_the_results": {"notes": ["The remaining notes are on the crystal's structure and ground state.", "Its volume ends 7% smaller than in the measured structure from which it began. The calculation leaves out thermal and zero-point expansion."]}, "run_times": {"this_property": ["Our DFT code, r²SCAN+rVV10 single point with density of states (60 atoms, 45 k-points, 360-point k-mesh for the density of states): 2.8 min on 16 vCPUs (Intel Xeon)."]}}